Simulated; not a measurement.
{"material": "amorphous Si₄₀La₃₇Al₂₃ oxide", "family": "silicate glasses and oxynitrides", "design": {"base": "Al", "second": "Si", "second_percent": 40, "third": "La", "third_percent": 37, "fourth": null, "fourth_percent": 0, "nitrogen": 0}, "nominal_atomic_percent": {"Al": 8.52, "La": 13.7, "O": 62.96, "Si": 14.81}, "method": "One cell of this glass, which learned potentials quenched from the melt and DFT then relaxed. One cell's values scatter about the glass's. Springs kept the hot anions from pairing. So fast a quench leaves more disorder than a real glass has, and the composition may really crystallise or unmix. VASP then calculated the cells in r²SCAN+rVV10 at one k-point, without spin. A cell counts as relaxed if no force is over 0.15 eV/Å. A learned potential proposes how the ions follow a strain or a field, and directions in which it slides are pinned. That can leave one cell's modulus a fifth too high. The moduli are Voigt's averages, an upper bound. Neighbours are counted within 1.32 times the cation's usual distance to its three nearest anions, and their means are over the cations. The mean bond length averages each kind of bond's median. The formation energy is from the elements' crystals and molecules, whose runs had their own cutoff and k-meshes, with no correction. The electrons' responses are plain r²SCAN's. The spectrum is of independent electrons on a finer mesh, with the empty bands raised by HSE06's shift. Tauc's line is fitted where α is 30,000 to 200,000 per cm, and no gap is given where it ends well below the cells' lowest transitions. The index is at 633 nm, from ε∞ in a finite field, with that spectrum's dispersion.", "check_against_measurements": {"summary": "Against measurements on dense films and bulk glasses of oxides and oxynitrides, this method's mean error, and its root-mean-square error in a change, were: density 1% low and 5% (45 cases); Young's modulus 18% low and 21% (29 cases); index 1% high and 3% (34 cases); dielectric constant κ 3% low and 37% (76 cases); Tauc gap 13% low and 23% (31 cases, and 1 with no value). Over amorphous materials of all sorts, they were 1% high and 2% for 50 bond lengths, and 1% high and 13% for 53 coordination numbers. No formation energy or thermal conductivity was compared.", "properties": {"density": {"bar": "met", "least_change_taken_as_resolved": "12%"}, "Young's modulus": {"bar": "missed, with an error in a change of 21% (23% among films), against a bar of 11% and 64% for predicting no change", "least_change_taken_as_resolved": "26%"}, "refractive index": {"bar": "missed, with an error in a change of 4.1% among films, against a bar of 3.5% and 19% for predicting no change", "least_change_taken_as_resolved": "7%"}, "dielectric constant κ": {"bar": "missed, with an error in a change of 37% (45% among films), against a bar of 15% and 90% for predicting no change", "least_change_taken_as_resolved": "45%"}, "Tauc gap": {"bar": "missed, with an error in a change of 23%, against a bar of 9% and 39% for predicting no change", "least_change_taken_as_resolved": "26%"}, "mean bond length": {"bar": "missed, with an error in a change of 2.7% among films, against a bar of 2% and 22% for predicting no change", "least_change_taken_as_resolved": "4%"}, "mean coordination number": {"bar": "missed, with an error in a change of 13% (15% among films), against a bar of 10% and 69% for predicting no change", "least_change_taken_as_resolved": "17%"}}}, "known_limit": "In the comparison with measurements, five of nine films with much La or Zr had a calculated κ of 1.6 to 1.8 times the measured one, though two of LaLuO₃ had a third too little. So a rise in κ that comes from adding either may not be real.", "atoms_in_the_cell": {"Al": 8, "La": 14, "O": 63, "Si": 15}, "density_g_per_cm3": 4.343, "youngs_modulus_gpa": 96.466, "mean_coordination": 5.459, "mean_bond_length_angstrom": 2.148, "formation_energy_ev_per_atom": -3.369, "bulk_modulus_gpa": 86.726, "shear_modulus_gpa": 36.69, "failures": [], "structure_from_the_learned_potential": {"cubic_cell_side_angstrom": 11.133, "positions_angstrom": {"Al": [[11.091, 5.257, 7.919], [5.163, 1.964, 5.757], [4.757, 8.665, 8.274], [8.809, 2.498, 10.125], [6.657, 11.112, 3.879], [2.554, 6.246, 1.461], [7.366, 9.006, 5.33], [1.57, 9.997, 5.219]], "La": [[4.764, 5.358, 9.818], [1.428, 9.685, 1.63], [9.377, 8.575, 0.275], [1.003, 3.605, 0.439], [7.316, 10.85, 8.465], [3.823, 0.915, 9.709], [7.278, 3.88, 1.574], [4.186, 8.287, 4.079], [0.629, 9.228, 8.285], [9.796, 10.641, 3.519], [9.013, 3.387, 5.781], [10.23, 6.231, 2.902], [3.189, 1.432, 3.273], [7.664, 6.713, 7.671]], "O": [[8.306, 2.35, 8.418], [1.033, 2.569, 2.722], [1.096, 6.581, 7.397], [9.877, 1.821, 4.063], [9.605, 6.116, 0.752], [5.37, 3.464, 11.085], [1.388, 0.235, 10.439], [11.025, 9.641, 5.747], [5.461, 8.467, 1.349], [3.488, 9.508, 11.106], [10.663, 8.534, 2.269], [3.207, 2.138, 0.888], [4.654, 0.649, 6.804], [8.981, 8.386, 4.739], [5.022, 5.353, 5.254], [6.777, 7.165, 5.379], [8.55, 4.173, 10.543], [1.101, 8.468, 10.56], [6.378, 5.993, 0.635], [9.883, 7.994, 7.32], [6.588, 2.692, 6.486], [6.556, 4.477, 8.402], [2.532, 4.135, 9.727], [7.286, 9.091, 7.102], [2.166, 10.525, 6.94], [2.689, 7.668, 2.443], [9.818, 3.548, 1.967], [2.441, 5.589, 5.239], [8.742, 6.849, 9.689], [2.134, 8.218, 5.446], [3.53, 4.533, 7.391], [5.489, 1.179, 4.25], [4.47, 9.115, 6.6], [6.135, 9.451, 4.097], [3.315, 10.553, 4.828], [11.121, 6.986, 5.133], [3.823, 10.325, 2.347], [10.636, 4.231, 4.328], [7.763, 10.256, 10.858], [2.774, 2.059, 8.146], [0.912, 3.847, 7.541], [5.884, 1.797, 8.896], [7.918, 7.798, 1.977], [5.566, 7.195, 8.649], [5.79, 6.529, 3.07], [7.693, 1.713, 0.17], [5.248, 10.151, 9.048], [3.414, 4.718, 1.269], [10.478, 10.875, 0.896], [9.533, 5.098, 7.112], [3.034, 8.417, 8.801], [7.517, 0.156, 2.308], [10.177, 10.542, 9.412], [5.532, 0.015, 0.6], [0.965, 5.575, 1.621], [7.534, 4.807, 4.18], [10.822, 5.183, 9.677], [5.131, 3.086, 2.475], [10.429, 1.917, 10.406], [3.787, 3.055, 5.263], [3.161, 6.86, 11.001], [7.968, 10.848, 5.032], [1.091, 10.775, 3.689]], "Si": [[6.74, 2.912, 8.13], [10.19, 8.226, 5.775], [9.415, 5.564, 10.404], [10.912, 0.345, 10.558], [6.474, 7.207, 1.684], [4.284, 3.354, 1.139], [1.48, 6.78, 5.839], [4.666, 9.835, 1.075], [6.376, 5.889, 4.484], [3.672, 4.607, 5.766], [2.357, 3.586, 8.206], [10.681, 2.994, 3.245], [3.736, 10.545, 6.406], [2.695, 8.239, 10.354], [7.19, 0.249, 0.712]]}}, "structure_relaxed_by_dft": {"cubic_cell_side_angstrom": 11.113, "positions_angstrom": {"Al": [[11.102, 5.204, 7.975], [5.213, 1.95, 5.615], [4.665, 8.644, 8.306], [8.755, 2.492, 10.056], [6.621, 11.05, 3.784], [2.498, 6.225, 1.478], [7.343, 8.972, 5.295], [1.603, 9.942, 5.22]], "La": [[4.74, 5.331, 9.822], [1.421, 9.662, 1.643], [9.343, 8.604, 0.251], [1.029, 3.533, 0.477], [7.059, 10.911, 8.298], [3.767, 1.131, 9.86], [7.366, 3.963, 1.535], [4.182, 8.2, 4.089], [0.612, 9.195, 8.222], [9.77, 10.635, 3.505], [9.023, 3.413, 5.795], [10.184, 6.251, 2.912], [3.058, 1.365, 3.338], [7.642, 6.746, 7.71]], "O": [[8.217, 2.338, 8.36], [1.012, 2.532, 2.735], [1.108, 6.509, 7.405], [9.849, 1.827, 4.092], [9.437, 6.028, 0.808], [5.34, 3.46, 11.091], [1.437, 0.503, 10.751], [11.022, 9.605, 5.707], [5.396, 8.448, 1.35], [3.434, 9.45, 11.073], [10.63, 8.53, 2.27], [3.328, 2.174, 1.119], [4.827, 0.575, 6.64], [8.961, 8.346, 4.704], [5.033, 5.319, 5.224], [6.755, 7.144, 5.39], [8.517, 4.182, 10.412], [1.039, 8.493, 10.551], [6.355, 6.032, 0.574], [9.867, 7.98, 7.288], [6.584, 2.732, 6.392], [6.525, 4.546, 8.307], [2.628, 3.824, 9.724], [7.293, 9.088, 7.069], [2.209, 10.483, 6.926], [2.643, 7.648, 2.456], [9.798, 3.5, 1.952], [2.449, 5.54, 5.227], [8.871, 6.876, 9.656], [2.132, 8.161, 5.472], [3.527, 4.449, 7.369], [5.475, 1.178, 4.088], [4.484, 9.03, 6.602], [6.103, 9.395, 4.056], [3.345, 10.454, 4.821], [11.104, 6.944, 5.131], [3.77, 10.324, 2.316], [10.637, 4.241, 4.314], [7.742, 10.266, 10.699], [2.777, 1.903, 8.005], [0.913, 3.777, 7.576], [5.737, 1.934, 8.798], [7.885, 7.851, 1.932], [5.565, 7.246, 8.755], [5.823, 6.516, 3.049], [7.649, 1.722, 0.129], [5.039, 10.219, 8.982], [3.416, 4.746, 1.332], [10.407, 10.883, 0.953], [9.527, 5.078, 7.196], [2.955, 8.321, 8.774], [7.516, 0.074, 2.225], [10.367, 10.554, 9.453], [5.51, 11.102, 0.553], [0.913, 5.54, 1.616], [7.618, 4.853, 4.173], [10.88, 5.146, 9.749], [5.347, 3.37, 2.549], [10.377, 1.957, 10.397], [3.79, 3.013, 5.215], [3.05, 6.792, 10.965], [7.913, 10.807, 4.977], [1.118, 10.777, 3.712]], "Si": [[6.681, 2.976, 8.04], [10.171, 8.198, 5.74], [9.432, 5.544, 10.4], [10.929, 0.422, 10.642], [6.45, 7.223, 1.651], [4.373, 3.437, 1.282], [1.48, 6.718, 5.845], [4.614, 9.815, 1.053], [6.396, 5.869, 4.464], [3.69, 4.559, 5.74], [2.38, 3.435, 8.148], [10.648, 2.989, 3.25], [3.793, 10.489, 6.402], [2.62, 8.192, 10.335], [7.171, 0.239, 0.633]]}}, "run_times": ["melt and quench on the learned potential PET-MAD-S 1.6 (with VASP's single points, to correct its pressure), 6 runs (97 to 100 atoms): 5,724 to 6,327 s each on 4 vCPUs (AMD EPYC, Intel Xeon).", "r²SCAN+rVV10 relaxation in VASP, 6 runs (97 to 100 atoms): 362 to 1,208 s each on 16 vCPUs (AMD EPYC).", "r²SCAN response to a field in VASP, 4 runs (97 to 100 atoms): 1,302 to 3,012 s each on 16 vCPUs (AMD EPYC, Intel Xeon).", "r²SCAN+rVV10 force constants in VASP, 4 runs (97 to 100 atoms): 553 to 1,415 s each on 16 vCPUs (AMD EPYC, Intel Xeon).", "r²SCAN+rVV10 elastic constants in VASP, 6 runs (97 to 100 atoms): 1,066 to 1,829 s each on 16 vCPUs (AMD EPYC, Intel Xeon).", "HSE06 levels in VASP, 4 runs (97 to 100 atoms): 196 to 340 s each on 16 vCPUs (AMD EPYC, Intel Xeon).", "r²SCAN optical spectrum in VASP, 4 runs (97 to 100 atoms): 609 to 1,158 s each on 16 vCPUs (AMD EPYC, Intel Xeon).", "r²SCAN response to a field in VASP (again, by damped steps, as the Born charges had missed their sum rule), 2 runs (97 to 100 atoms): 1,228 to 2,667 s each on 16 vCPUs (AMD EPYC, Intel Xeon)."]}